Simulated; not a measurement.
{"formula": "Na2CeBiSe4", "space_group": "P2/m", "property": "orbital make-up of the electronic states", "method": {"name": "r²SCAN+rVV10, with Löwdin's projections of the states", "program": "our DFT code", "known_error": "In our tests on 61 crystals, our DFT code and VASP agreed within 0.05 eV on a centre and 1 point on a share nine times in ten, but another choice of orbitals often changes a share by 10 to 60% of itself, and typically moves a centre by 0.1 eV, or by 0.3 for an early metal's d and 0.7 for a metal's p."}, "notes": ["Our DFT code projects the states on free atoms' orbitals, made orthogonal by Löwdin's method, and our own script averages over energy, so counts and shares are approximate.", "A shell's centre is the mean energy of the middle 80% of its filled states, over all its element's atoms, and its marks are the means around their 10% and 90% points. Its count includes its share of the bonds, so a formally empty shell has one too.", "Energies are from the valence-band top, and states are counted down to −12 eV, or −17 for Ce 5d, Bi 6s, Bi 6p and Se 4p. A shell may have gaps between its marks, so its centre is a mean and needn't be a level. Weight in a distant band can pull a mark far out, and the centre too.", "The shares of the highest filled and the lowest empty state are means over any states that are degenerate with them. Those within 0.3 eV can differ, since a flatter band nearby can outweigh that state.", "The rest of the states lies in shells that aren't named, such as most elements' outer s, or in no orbital, as between the atoms. Most metals' empty p shells aren't projected on, so their neighbours' counts and shares take in part of that weight.", "The d shell of Ce is wide enough to take in part of the neighbours' states, so its weight in the filled states can be too high.", "These states are calculated without spin–orbit coupling, which would split Bi 6p, Ce 4f and Se 4p, and could mix or swap the make-up of the band edges.", "The remaining notes are on the crystal's structure and ground state.", "r²SCAN leaves the 4f electron of trivalent Ce at the Fermi level, which can make an insulator a metal. A partly filled 4f shell has several states in r²SCAN, and a calculation can end in one that is up to 0.1 eV per atom above the lowest.", "The ground state's two gaps alone don't show whether spin–orbit coupling has inverted the bands.", "Beside the open 4f shell of trivalent Ce, Eu or Yb, the gap in r²SCAN+rVV10 usually opens at the 4f levels, and was 4 to 8 times too narrow in our tests on five oxides.", "With spin–orbit coupling a gap in r²SCAN+rVV10 is usually too narrow, unless the bands are inverted, so it needn't be nearer the real one than the gap without.", "r²SCAN+rVV10 can choose the wrong magnetic order, or give one to a crystal that really has none."], "caution": "The crystal's structure or ground state is in some doubt; see the notes after the results.", "values": {"filled_shells": {"Ce 5d": {"electrons_per_atom": 1.8, "centre_eV": null, "lower_mark_eV": null, "upper_mark_eV": -2.2}, "Ce 4f": {"electrons_per_atom": 1.2, "centre_eV": -0.27, "lower_mark_eV": -2.2, "upper_mark_eV": 0.0}, "Bi 6s": {"electrons_per_atom": 2.0, "centre_eV": -11.13, "lower_mark_eV": -14.2, "upper_mark_eV": -4.4}, "Bi 6p": {"electrons_per_atom": 2.2, "centre_eV": null, "lower_mark_eV": null, "upper_mark_eV": -3.4}, "Se 4p": {"electrons_per_atom": 4.8, "centre_eV": -2.86, "lower_mark_eV": -4.5, "upper_mark_eV": -1.9}}, "shares_within_0.3_eV_of_the_valence_band_top_percent": {"Ce 4f": 99}, "shares_within_0.3_eV_of_the_conduction_band_bottom_percent": {"Bi 6p": 47, "Ce 4f": 19, "Se 4p": 15, "Ce 5d": 1, "the rest": 19}, "shares_of_the_highest_filled_state_percent": {"Ce 4f": 100}, "shares_of_the_lowest_empty_state_percent": {"Bi 6p": 57, "Se 4p": 10, "Ce 4f": 5, "the rest": 27}, "other_spins_edge_below_the_valence_band_top_eV": 1.3, "other_spins_edge_above_the_conduction_band_bottom_eV": 0.01, "top_and_bottom_have_opposite_spins": true}, "structure": {"cell": {"a": 7.344, "b": 4.243, "c": 7.329, "beta": 109.53}, "sites": [["Na", "1a", 0, 0, 0], ["Na", "1e", 0.5, 0.5, 0], ["Ce", "1f", 0, 0.5, 0.5], ["Bi", "1g", 0.5, 0, 0.5], ["Se", "2m", 0.2497, 0, 0.7412], ["Se", "2n", 0.2552, 0.5, 0.258]], "relaxed_in": "r²SCAN+rVV10", "starting_structure": "a calculated one from the Alexandria database"}, "ground_state": {"method": "r²SCAN+rVV10", "program": "our DFT code", "energy_above_hull_meV_per_atom": 2, "magnetic_order": "ferromagnetic", "kind_of_order_is_decided_in_this_method": false}, "notes_on_the_results": {"notes": ["Part of Ce 5d lies far down, among the s bands, which pull its lower mark down to −12.5 eV, and can pull its centre too, which comes out at −4.08 eV, so neither is given as a value.", "Part of Bi 6p lies far down, among the s bands, which pull its lower mark down to −11.0 eV, and can pull its centre too, which comes out at −4.84 eV, so neither is given as a value.", "The remaining notes are on the crystal's structure and ground state.", "The magnetic order is undecided, since the lowest states are too close to rank with confidence.", "The magnetic order is in doubt, since the runs that ranked the orders may have filled the orbitals differently."]}, "run_times": {"this_property": ["Our DFT code, r²SCAN+rVV10 single point with density of states (8 atoms, 175 k-points, 832-point k-mesh for the density of states, spin-polarised): 64 s on 16 vCPUs (Intel Xeon)."]}}